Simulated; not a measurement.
{"formula": "KNaCo2Br8", "space_group": "P1", "property": "magnetic ground state among collinear orders", "method": {"name": "r²SCAN+U+rVV10 (U = 2.3 eV on Co)", "program": "dft", "known_error": "On oxides and halides with a U in our tests, it told rightly whether a magnet has a net moment or is an antiferromagnet in 158 of 184, missed measured ordered moments by 0.3 μB on average, and gave an order to 10 of 11 that really have none. Its competing phases and elements may have used any of our builds. Put on one zero, their energies agreed within 0.13 meV per atom in nine of ten, but about one magnetic run in fifty ended in another state."}, "notes": ["The moments are spins alone, and a site's is that within a sphere whose radius is about 0.4 of its atom's shortest bond.", "A label such as Co1 counts that element's sites, in the structure's order.", "In our tests on five chlorides and bromides, the gap in r²SCAN with a U was up to 1.5 eV too narrow.", "With a U, an order of the d orbitals can distort a crystal far more than it really does."], "caution": "Some of these results are doubtful; see the notes after them.", "values": {"magnetic_order": "antiferromagnetic", "kind_of_order_is_decided_in_this_method": true, "net_moment_μB_per_formula_unit": 0.0, "site_moments_μB": {"Co1": [2.78, -2.78], "Co2": [2.78, -2.78], "Br3": [0.18, -0.18], "Br6": [0.17, -0.17], "Br7": [0.14, -0.14], "Br2": [0.14, -0.14], "Br4": [0.15, -0.15], "Br5": [0.15, -0.15], "Br1": [0.15, -0.15], "Br8": [0.15, -0.15]}, "list_of_orders": [{"order": "the ground state's order (spins opposed in none of the Co1–Co2 pairs at 5.85 Å, all at 5.95 Å, none at 6.08 Å and none at 6.16 Å)", "energy_meV_per_magnetic_atom": -10.6}, {"order": "spins opposed in none of the Co1–Co2 pairs at 5.85 Å, all at 5.95 Å, all at 6.08 Å and none at 6.16 Å", "energy_meV_per_magnetic_atom": -10.2}, {"order": "spins opposed in none of the Co1–Co2 pairs at 5.85 Å, all at 5.95 Å, none at 6.08 Å and all at 6.16 Å", "energy_meV_per_magnetic_atom": -10.0}, {"order": "spins opposed in all of the Co1–Co2 pairs at 5.85 Å, none at 5.95 Å, all at 6.08 Å and none at 6.16 Å", "energy_meV_per_magnetic_atom": -10.0}, {"order": "parallel spins", "energy_meV_per_magnetic_atom": 0}]}, "structure": {"cell": {"a": 6.621, "b": 6.721, "c": 10.066, "alpha": 90.93, "beta": 107.74, "gamma": 118.82}, "sites": [["K", "1a", 0, 0, 0], ["Na", "1a", 0.0168, 0.5073, 0.4998], ["Co", "1a", 0.5175, 0.7742, 0.2391], ["Co", "1a", 0.5203, 0.2763, 0.7579], ["Br", "1a", 0.1259, 0.2226, 0.6967], ["Br", "1a", 0.2475, 0.4501, 0.3064], ["Br", "1a", 0.37, 0.7246, 0.9936], ["Br", "1a", 0.48, 0.9331, 0.6693], ["Br", "1a", 0.5389, 0.1165, 0.3136], ["Br", "1a", 0.713, 0.3788, 0.0023], ["Br", "1a", 0.7749, 0.591, 0.6766], ["Br", "1a", 0.9101, 0.8234, 0.3275]], "relaxed_in": "r²SCAN+U+rVV10 (U = 2.3 eV on Co)", "starting_structure": "a calculated one from the Alexandria database"}, "ground_state": {"method": "r²SCAN+U+rVV10", "program": "dft", "energy_above_hull_meV_per_atom": 146}, "notes_on_the_results": {"notes": ["By their coarse meshes of k-points, the list's energies can be several meV off.", "The crystal's relaxation began in space group R-3 with 12 atoms in the primitive cell, and didn't keep that symmetry.", "Spins are parallel out to 5.85 Å, and opposed in all of the Co1–Co2 pairs at 5.95 Å and in none at 6.08 Å. The spins form alternating (0 1 −1) layers, 5.4 Å apart.", "This is the lowest state found from 18 collinear starts. The list's distances and energies, per Co, are from rougher runs with fewer k-points, on the structure relaxed from parallel spins. With the full k-points, and relaxed only where that promised a gain, this state lies 10.6 meV per Co below parallel spins. Relaxing this order promised next to no gain, so its structure is the one to which the parallel start relaxed. The list leaves out further states, from −9.5 up.", "The electrons with a U may settle in several states, and this is the lowest that a search found in this cell. The orbitals with a U have less symmetry than the starting structure, and the atoms were free to follow. A run that starts from free atoms' orbitals, with high parallel spins, ends instead in a metal. That lies 33 meV per atom above the lowest state that a search of the orbitals finds, with both on a starting guess that a learned potential had relaxed and DFT hadn't."]}}